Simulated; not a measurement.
{"series": "Ions by the loss of CNMe from Ru(CO)ₙ(CNMe), in the gas", "what_changes": "the number of CO ligands, n", "about": "These values are gathered from the members' own records, and the series may have further members that aren't given here. A pair of members is compared in the methods that have both. The methods disagree on it if two put it in opposite orders, each by more than any stated margin, and it's otherwise too close to tell if one is within that margin. Signs are counted likewise. A percentage is null where the mean size is within the margin. Agreement between methods doesn't show that they're right.", "quantities": [{"quantity": "the threshold at 0 K of dissociative attachment, with the electron on what is lost, in eV", "methods_and_checks": ["A threshold is the least energy that an electron has to bring for the parts at rest, with no barrier or resonance calculated, and a negative one means that the step gives out energy. Single points in PySCF, in a triple-zeta basis with diffuse functions (quadruple zeta for CCSD(T)), on ωB97X-D3(BJ) structures, with a shared spin–orbit shift and, unless the value is vertical, zero-point energy. A member may never have been made. Each ion has the lowest form that any start reached. Other isomers weren't searched for, and may lie lower. Thresholds of attachment aren't checked against measurements."], "members": [{"member": "e⁻ + Ru(CNMe) → Ru + CNMe⁻ (as loosely held pieces)", "note": "CNMe⁻ has 1 stretched or broken N–C bond (3.40 Å). Without the long bond, its pieces are CN (Hirshfeld charge -0.92) and CH3 (Hirshfeld charge -0.08). So this value isn't comparable with an intact ion's. One determinant may give only part of the spin–orbit lowering of the free Ru, so thresholds that produce it may be too high.", "ωB97M-V": 1.97, "PBE0-D3(BJ)": 2.25, "r²SCAN-D4": 2.28, "B2GP-PLYP-D3(BJ)": 2.17, "CCSD(T)": 1.92}, {"member": "e⁻ + Ru(CO)(CNMe) → Ru(CO) + CNMe⁻ (as loosely held pieces)", "note": "CNMe⁻ has 1 stretched or broken N–C bond (3.40 Å). Without the long bond, its pieces are CN (Hirshfeld charge -0.92) and CH3 (Hirshfeld charge -0.08). So this value isn't comparable with an intact ion's. The methods disagree on the spin of Ru(CO)(CNMe): the triplet is lower in ωB97M-V, by up to 0.08 eV. The relaxed Ru(CO)(CNMe) is taken as the singlet in every method. ωB97M-V is 0.40 eV from CCSD(T) for this value, so the main value is unsure.", "ωB97M-V": 1.74, "PBE0-D3(BJ)": 2.16, "r²SCAN-D4": 2.16, "B2GP-PLYP-D3(BJ)": 2.34, "CCSD(T)": 2.14}, {"member": "e⁻ + Ru(CO)2(CNMe) → Ru(CO)2 + CNMe⁻ (as loosely held pieces)", "note": "CNMe⁻ has 1 stretched or broken N–C bond (3.40 Å). Without the long bond, its pieces are CN (Hirshfeld charge -0.92) and CH3 (Hirshfeld charge -0.08). So this value isn't comparable with an intact ion's.", "ωB97M-V": 2.0, "PBE0-D3(BJ)": 2.28, "r²SCAN-D4": 2.11, "B2GP-PLYP-D3(BJ)": 2.19, "CCSD(T)": 2.05}, {"member": "e⁻ + Ru(CO)3(CNMe) → Ru(CO)3 + CNMe⁻ (as loosely held pieces)", "note": "CNMe⁻ has 1 stretched or broken N–C bond (3.40 Å). Without the long bond, its pieces are CN (Hirshfeld charge -0.92) and CH3 (Hirshfeld charge -0.08). So this value isn't comparable with an intact ion's.", "ωB97M-V": 2.11, "PBE0-D3(BJ)": 2.4, "r²SCAN-D4": 2.23, "B2GP-PLYP-D3(BJ)": 2.33}, {"member": "e⁻ + Ru(CO)4(CNMe) → Ru(CO)4 + CNMe⁻ (as loosely held pieces)", "note": "CNMe⁻ has 1 stretched or broken N–C bond (3.40 Å). Without the long bond, its pieces are CN (Hirshfeld charge -0.92) and CH3 (Hirshfeld charge -0.08). So this value isn't comparable with an intact ion's.", "ωB97M-V": 1.79, "PBE0-D3(BJ)": 2.03, "r²SCAN-D4": 1.84, "B2GP-PLYP-D3(BJ)": 1.93}], "agreement": {"margin": 0.05, "all methods": {"on_each_member's_sign": {"agree": 5, "disagree": 0}, "on_each_pair's_order": {"agree": 4, "disagree": 3, "too_close_to_tell": 3}}, "PBE0-D3(BJ) against ωB97M-V": {"on_each_member's_sign": {"agree": 5, "disagree": 0}, "on_each_pair's_order": {"agree": 8, "disagree": 0, "too_close_to_tell": 2}, "mean_difference": 0.302, "mean_absolute_difference_as_percent_of_the_mean_size": 15.7, "mean_absolute_difference_in_changes_between_members_as_percent_of_their_mean_size": 38.9}, "r²SCAN-D4 against ωB97M-V": {"on_each_member's_sign": {"agree": 5, "disagree": 0}, "on_each_pair's_order": {"agree": 6, "disagree": 0, "too_close_to_tell": 4}, "mean_difference": 0.202, "mean_absolute_difference_as_percent_of_the_mean_size": 10.5, "mean_absolute_difference_in_changes_between_members_as_percent_of_their_mean_size": 98.9}, "B2GP-PLYP-D3(BJ) against ωB97M-V": {"on_each_member's_sign": {"agree": 5, "disagree": 0}, "on_each_pair's_order": {"agree": 5, "disagree": 2, "too_close_to_tell": 3}, "mean_difference": 0.27, "mean_absolute_difference_as_percent_of_the_mean_size": 14.0, "mean_absolute_difference_in_changes_between_members_as_percent_of_their_mean_size": 100.0}, "CCSD(T) against ωB97M-V": {"on_each_member's_sign": {"agree": 3, "disagree": 0}, "on_each_pair's_order": {"agree": 0, "disagree": 2, "too_close_to_tell": 1}, "mean_difference": 0.133, "mean_absolute_difference_as_percent_of_the_mean_size": 8.8, "mean_absolute_difference_in_changes_between_members_as_percent_of_their_mean_size": 173.1}}}, {"quantity": "the threshold at 0 K of dissociative ionisation, in eV", "methods_and_checks": ["A threshold is the least energy that an electron has to bring for the parts at rest, with no barrier or resonance calculated, and a negative one means that the step gives out energy. Single points in PySCF, in a triple-zeta basis with diffuse functions (quadruple zeta for CCSD(T)), on ωB97X-D3(BJ) structures, with a shared spin–orbit shift and, unless the value is vertical, zero-point energy. A member may never have been made. Each ion has the lowest form that any start reached. Other isomers weren't searched for, and may lie lower. The check that follows covers only the members that are marked as within it. On 16 measured thresholds of dissociative ionisation (of halomethanes, three hydrides and three carbonyls), ωB97M-V is off by a mean of 0.25 eV (2.1%), which passes the limit of 3% that was set beforehand, as do its trends."], "members": [{"member": "e⁻ + Ru(CNMe) → Ru⁺ + CNMe + 2 e⁻", "note": "ωB97M-V is 0.36 eV from CCSD(T) for this value, so the main value is unsure. CCSD(T) is unsure, since its triples move it by 0.64 eV for this value. Its own record has more doubts.", "ωB97M-V": 8.62, "PBE0-D3(BJ)": 9.25, "r²SCAN-D4": 9.7, "B2GP-PLYP-D3(BJ)": 9.15, "CCSD(T)": 8.98}, {"member": "e⁻ + Ru(CO)(CNMe) → Ru(CO)⁺ + CNMe + 2 e⁻", "note": "The methods disagree on the spin of Ru(CO)(CNMe): the triplet is lower in ωB97M-V, by up to 0.08 eV. The relaxed Ru(CO)(CNMe) is taken as the singlet in every method. ωB97M-V is 0.61 eV from CCSD(T) for this value, so the main value is unsure. Its own record has more doubts.", "ωB97M-V": 8.9, "PBE0-D3(BJ)": 9.43, "r²SCAN-D4": 9.86, "B2GP-PLYP-D3(BJ)": 9.85, "CCSD(T)": 9.51}, {"member": "e⁻ + Ru(CO)2(CNMe) → Ru(CO)2⁺ + CNMe + 2 e⁻", "note": "ωB97M-V is 0.55 eV from CCSD(T) for this value, so the main value is unsure.", "ωB97M-V": 8.97, "PBE0-D3(BJ)": 9.41, "r²SCAN-D4": 9.61, "B2GP-PLYP-D3(BJ)": 9.84, "CCSD(T)": 9.52}, {"member": "e⁻ + Ru(CO)3(CNMe) → Ru(CO)3⁺ + CNMe + 2 e⁻", "note": "ωB97M-V lies 0.52 eV outside the other functionals' range for this value, so the main value is unsure. In smaller compounds of transition metals where it did so, CCSD(T) usually lay towards the others.", "ωB97M-V": 9.03, "PBE0-D3(BJ)": 9.56, "r²SCAN-D4": 9.83, "B2GP-PLYP-D3(BJ)": 9.95}, {"member": "e⁻ + Ru(CO)4(CNMe) → Ru(CO)4⁺ + CNMe + 2 e⁻", "note": "ωB97M-V lies 0.49 eV outside the other functionals' range for this value, so the main value is unsure. In smaller compounds of transition metals where it did so, CCSD(T) usually lay towards the others.", "ωB97M-V": 8.7, "PBE0-D3(BJ)": 9.19, "r²SCAN-D4": 9.46, "B2GP-PLYP-D3(BJ)": 9.55}], "agreement": {"margin": 0.05, "all methods": {"on_each_member's_sign": {"agree": 5, "disagree": 0}, "on_each_pair's_order": {"agree": 6, "disagree": 3, "too_close_to_tell": 1}}, "PBE0-D3(BJ) against ωB97M-V": {"on_each_member's_sign": {"agree": 5, "disagree": 0}, "on_each_pair's_order": {"agree": 8, "disagree": 1, "too_close_to_tell": 1}, "mean_difference": 0.524, "mean_absolute_difference_as_percent_of_the_mean_size": 5.9, "mean_absolute_difference_in_changes_between_members_as_percent_of_their_mean_size": 38.5}, "r²SCAN-D4 against ωB97M-V": {"on_each_member's_sign": {"agree": 5, "disagree": 0}, "on_each_pair's_order": {"agree": 6, "disagree": 3, "too_close_to_tell": 1}, "mean_difference": 0.848, "mean_absolute_difference_as_percent_of_the_mean_size": 9.6, "mean_absolute_difference_in_changes_between_members_as_percent_of_their_mean_size": 99.1}, "B2GP-PLYP-D3(BJ) against ωB97M-V": {"on_each_member's_sign": {"agree": 5, "disagree": 0}, "on_each_pair's_order": {"agree": 9, "disagree": 0, "too_close_to_tell": 1}, "mean_difference": 0.824, "mean_absolute_difference_as_percent_of_the_mean_size": 9.3, "mean_absolute_difference_in_changes_between_members_as_percent_of_their_mean_size": 83.5}, "CCSD(T) against ωB97M-V": {"on_each_member's_sign": {"agree": 3, "disagree": 0}, "on_each_pair's_order": {"agree": 2, "disagree": 0, "too_close_to_tell": 1}, "mean_difference": 0.507, "mean_absolute_difference_as_percent_of_the_mean_size": 5.7, "mean_absolute_difference_in_changes_between_members_as_percent_of_their_mean_size": 71.4}}}, {"quantity": "the threshold at 0 K of dissociative attachment, with the electron on what remains, in eV", "methods_and_checks": ["A threshold is the least energy that an electron has to bring for the parts at rest, with no barrier or resonance calculated, and a negative one means that the step gives out energy. Single points in PySCF, in a triple-zeta basis with diffuse functions (quadruple zeta for CCSD(T)), on ωB97X-D3(BJ) structures, with a shared spin–orbit shift and, unless the value is vertical, zero-point energy. A member may never have been made. Each ion has the lowest form that any start reached. Other isomers weren't searched for, and may lie lower. Thresholds of attachment aren't checked against measurements."], "members": [{"member": "e⁻ + Ru(CNMe) → Ru⁻ + CNMe", "note": "One determinant may give only part of the spin–orbit lowering of the free Ru⁻, so thresholds that produce it may be too high.", "ωB97M-V": 0.79, "PBE0-D3(BJ)": 1.16, "r²SCAN-D4": 1.35, "B2GP-PLYP-D3(BJ)": 1.13, "CCSD(T)": 0.74}, {"member": "e⁻ + Ru(CO)(CNMe) → Ru(CO)⁻ + CNMe", "note": "The methods disagree on the spin of Ru(CO)(CNMe): the triplet is lower in ωB97M-V, by up to 0.08 eV. The relaxed Ru(CO)(CNMe) is taken as the singlet in every method. In the reference determinant of CCSD(T), Ru(CO)⁻ is a mixture of spins (⟨S²⟩ is 1.14, against 0.75 for a pure doublet), which makes CCSD(T) and B2GP-PLYP-D3(BJ) less sure.", "ωB97M-V": 0.59, "PBE0-D3(BJ)": 0.82, "r²SCAN-D4": 0.86, "B2GP-PLYP-D3(BJ)": 1.09, "CCSD(T)": 0.65}, {"member": "e⁻ + Ru(CO)2(CNMe) → Ru(CO)2⁻ + CNMe", "ωB97M-V": 0.58, "PBE0-D3(BJ)": 0.59, "r²SCAN-D4": 0.51, "B2GP-PLYP-D3(BJ)": 0.64, "CCSD(T)": 0.56}, {"member": "e⁻ + Ru(CO)3(CNMe) → Ru(CO)3⁻ + CNMe", "ωB97M-V": 0.3, "PBE0-D3(BJ)": 0.27, "r²SCAN-D4": 0.14, "B2GP-PLYP-D3(BJ)": 0.17}, {"member": "e⁻ + Ru(CO)4(CNMe) → Ru(CO)4⁻ + CNMe", "ωB97M-V": -0.14, "PBE0-D3(BJ)": -0.21, "r²SCAN-D4": -0.38, "B2GP-PLYP-D3(BJ)": -0.2}], "agreement": {"margin": 0.05, "all methods": {"on_each_member's_sign": {"agree": 5, "disagree": 0}, "on_each_pair's_order": {"agree": 8, "disagree": 0, "too_close_to_tell": 2}}, "PBE0-D3(BJ) against ωB97M-V": {"on_each_member's_sign": {"agree": 5, "disagree": 0}, "on_each_pair's_order": {"agree": 9, "disagree": 0, "too_close_to_tell": 1}, "mean_difference": 0.102, "mean_absolute_difference_as_percent_of_the_mean_size": 29.6, "mean_absolute_difference_in_changes_between_members_as_percent_of_their_mean_size": 53.0}, "r²SCAN-D4 against ωB97M-V": {"on_each_member's_sign": {"agree": 5, "disagree": 0}, "on_each_pair's_order": {"agree": 9, "disagree": 0, "too_close_to_tell": 1}, "mean_difference": 0.072, "mean_absolute_difference_as_percent_of_the_mean_size": 54.2, "mean_absolute_difference_in_changes_between_members_as_percent_of_their_mean_size": 94.4}, "B2GP-PLYP-D3(BJ) against ωB97M-V": {"on_each_member's_sign": {"agree": 5, "disagree": 0}, "on_each_pair's_order": {"agree": 8, "disagree": 0, "too_close_to_tell": 2}, "mean_difference": 0.142, "mean_absolute_difference_as_percent_of_the_mean_size": 45.4, "mean_absolute_difference_in_changes_between_members_as_percent_of_their_mean_size": 77.2}, "CCSD(T) against ωB97M-V": {"on_each_member's_sign": {"agree": 3, "disagree": 0}, "on_each_pair's_order": {"agree": 2, "disagree": 0, "too_close_to_tell": 1}, "mean_difference": -0.00333, "mean_absolute_difference_as_percent_of_the_mean_size": 6.6, "mean_absolute_difference_in_changes_between_members_as_percent_of_their_mean_size": 52.4}}}]}